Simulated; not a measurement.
{"formula": "ZnAs", "space_group": "Pbca", "property": "point defect", "of": {"defect": "Si on As's site"}, "method": {"name": "HSE06 supercell at one k-point, with the atoms held where r²SCAN left them after a search in PBEsol, and corrected for its size", "program": "VASP 6.6.1, with our DFT code for the band gap and the permittivities, and pydefect 0.10.1 for the correction"}, "notes": ["Charges from +1 to −1 were calculated, in a supercell of 64 atoms whose images lie 11.4 Å apart. There, at one mean-value k-point, away from Γ, VASP relaxed eight defect structures with PBEsol, and then, with r²SCAN, the best at each charge that the defect held. A relaxation stops, often at its first step in the second functional, once it is predicted to gain under 4 meV more in the first or 8 meV in the second, and that gain is counted. One that runs out of steps may have up to 50 meV left. The size correction (after Kumagai and Oba) uses a static permittivity of 21 to 25 by axis.", "Only the nearest neighbours are listed, so longer bonds may be left out.", "A shallow level's depth isn't the hybrid's own, since the model takes its mass and permittivity from the study in r²SCAN."], "values": {"host_band_gap_eV": 0.9, "stable_charges": [0, -1], "transition_levels": [{"charges": "0/-1", "above_valence_band_eV": 0.0, "below_conduction_band_eV": 0.9, "kind": "shallow acceptor"}]}, "structure": {"cell": {"a": 5.676, "b": 7.24, "c": 7.563}, "sites": [["Zn", "8c", 0.0361, 0.1149, 0.1333], ["As", "8c", 0.1367, 0.5738, 0.8991]], "relaxed_in": "r²SCAN", "starting_structure": "a measured one from the Crystallography Open Database"}, "ground_state": {"method": "r²SCAN", "program": "our DFT code", "energy_above_hull_meV_per_atom": 23, "magnetic_order": "none"}, "notes_on_the_results": {"notes": ["VASP then ran HSE06 on two of the defect's structures and on the perfect cell, with the atoms held. Those are the states that were stable in r²SCAN or might become so, and the hybrid hasn't tested any other charge. The valence-band top is the perfect cell's highest level, moved by r²SCAN's step from its k-point to the true top, and the gap of 0.9 eV is HSE06's by our DFT code.", "As the Fermi level rises through the gap, the defect's charge goes from 0 to −1. (0/−1) is shallow: no deeper state of its hole was found, and a hydrogen-like model with a calculated band mass of 0.32 free-electron masses binds it by under 0.01 eV. No positive state was found to be stable in the gap.", "Counting from the valence-band top, the study from r²SCAN's energies, in the same gap, has (0/−1) shallow, under 0.01 eV from the valence-band top by a hydrogen-like model.", "At a charge of −1, it has 1 As at 2.38 Å and 4 Zn at 2.39 to 2.52 Å, where As had 1 As at 2.43 Å and 4 Zn at 2.47 to 2.66 Å.", "The remaining notes are on the crystal's structure and ground state.", "At its size, the gap in r²SCAN is typically 20 to 40% too narrow, by our tests, and can be under half the real one."], "on_the_method": {"known_error": "Only two deep acceptors' levels were checked, which were 0.06 and 0.13 eV deeper than measured."}}, "run_times": {"this_property": ["Our DFT code, r²SCAN single point (16 atoms, 36 k-points): 6 s on 4 vCPUs (Intel Xeon 6975P-C).", "Our DFT code, HSE06 single point with band energies (16 atoms, 54 k-points, bands at 7 k-points): 4.7 min on 16 vCPUs (AMD EPYC).", "Our DFT code, r²SCAN single point with band energies (16 atoms, 64 k-points, bands at 4 k-points): 10 s on 4 vCPUs (Intel Xeon 6975P-C).", "Our DFT code, r²SCAN DFPT Γ-point phonons, permittivity and Born charges with their ground state (16 atoms, 72 k-points, 336-point k-mesh for the density and further k-points of its own for the field's response): 9 s on one H100 GPU.", "pydefect, finite-size charge corrections, 8 runs: 2 to 3 s each on 4 vCPUs (AMD EPYC), summing to 21 s.", "Its runs, timed or not, include those on the perfect crystal, and the semilocal search for the defect's structures."]}}